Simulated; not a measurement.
{"formula": "CsTlCuCl6", "space_group": "C2", "property": "magnetic ground state among collinear orders", "method": {"name": "r²SCAN+U+rVV10 (U = 3 eV on Cu)", "program": "dft", "known_error": "It can choose the wrong order, or give one to a crystal that really has none, and on three antiferromagnets of divalent Cu in our tests, r²SCAN with a U made the strongest coupling 1.3 to 1.9 times the measured one. Its competing phases and elements may have used any of our builds. Put on one zero, their energies agreed within 0.13 meV per atom in nine of ten, but about one magnetic run in fifty ended in another state."}, "notes": ["The moments are spins alone, and a site's is that within a sphere whose radius is about 0.4 of its atom's shortest bond.", "A label such as Cl1 counts that element's sites, in the structure's order.", "The values with spin–orbit coupling rest on a further run, with no atom moved and the spins started along c. All the others leave it out.", "In our tests on five chlorides and bromides, the gap in r²SCAN with a U was up to 1.5 eV too narrow.", "Where Cu is beyond divalent, the gap and the moments can be false: r²SCAN with a U gave both to LaCuO₃, whose films are paramagnetic metals (Wang et al., arXiv:2504.07369, 2025)."], "caution": "Some of these results are doubtful; see the notes after them.", "values": {"magnetic_order": "ferromagnetic", "kind_of_order_is_decided_in_this_method": false, "net_moment_μB_per_formula_unit": 1.0, "magnetisation_T": 0.041, "site_moments_μB": {"Cu": 0.6, "Cl1": 0.08, "Cl3": 0.08}, "with_spin_orbit": {"sizes_of_spin_moments_μB": {"Cu": 0.6}, "net_spin_moment_μB_per_formula_unit": 1.0}, "without_it_on_the_same_k_points": {"sizes_of_spin_moments_μB": {"Cu": 0.6}, "net_spin_moment_μB_per_formula_unit": 1.0}, "list_of_orders": [{"order": "spins opposed in half of the Cu–Cu pairs at 6.36 Å and none at 7.76 Å", "energy_meV_per_magnetic_atom": -0.5}, {"order": "spins opposed in half of the Cu–Cu pairs at 6.36 Å and all at 7.76 Å", "energy_meV_per_magnetic_atom": -0.2}, {"order": "spins opposed in none of the Cu–Cu pairs at 6.36 Å and all at 7.76 Å", "energy_meV_per_magnetic_atom": -0.1}, {"order": "spins opposed in all of the Cu–Cu pairs at 6.36 Å and all at 7.76 Å", "energy_meV_per_magnetic_atom": -0.1}, {"order": "parallel spins", "energy_meV_per_magnetic_atom": 0}]}, "structure": {"cell": {"a": 6.882, "b": 10.686, "c": 7.759, "beta": 96.04}, "sites": [["Cs", "2a", 0, 0, 0], ["Tl", "2b", 0, 0.3554, 0.5], ["Cu", "2b", 0, 0.7056, 0.5], ["Cl", "4c", 0.1311, 0.5531, 0.6836], ["Cl", "4c", 0.1898, 0.2205, 0.7227], ["Cl", "4c", 0.1779, 0.8543, 0.6626]], "relaxed_in": "r²SCAN+U+rVV10 (U = 3 eV on Cu)", "starting_structure": "a calculated one from the Alexandria database"}, "ground_state": {"method": "r²SCAN+U+rVV10", "program": "dft", "energy_above_hull_meV_per_atom": 51}, "notes_on_the_results": {"notes": ["By their coarse meshes of k-points, the list's energies can be several meV off.", "The lowest orders that were compared lie within 1 meV per magnetic atom of each other, so in this method the crystal would order only below about 10 K, if at all, unless other pairs of spins couple more strongly.", "The magnetic order is undecided, since the lowest states are too close to rank with confidence. One of them has opposed spins and no net moment, and the values are for another.", "No state is clearly lower than this one, of those found from 11 collinear starts. The list's distances and energies, per Cu, are from rougher runs with fewer k-points, on the structure relaxed from parallel spins. With the full k-points, and relaxed only where that promised a gain, the best other state lies 0.2 meV per Cu lower. That is so slight that parallel spins are shown by convention. The gap depends on the order: in r²SCAN+U+rVV10 and on the same k-points, another state, with opposed spins and no net moment, has a gap that is 0.11 eV wider. The list leaves out further states, from 0.0 up.", "The electrons with a U may settle in several states, and this is the lowest that a search found in this cell."]}}